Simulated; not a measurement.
{"formula": "Ti4Ni5Cu", "space_group": "P4/mmm", "property": "Bader charges", "method": {"name": "r²SCAN, with Bader's analysis of the density", "program": "our DFT code", "known_error": "In our tests on over 100 crystals, our DFT code's and VASP's mean charges of an element differed by 0.01 e in the median, and by about 0.3 e at most, in perchlorates, where our DFT code's match a calculation with all the electrons."}, "notes": ["Sites are numbered by element in the order of the structure's list, and are given only where an element's atoms differ by 0.05 e or more.", "A Bader charge is not an oxidation state: in a salt it's usually smaller, and in an alloy it also counts how the atoms share the space.", "Our own script averages the atoms' charges, and gives any maximum of the density on a bond between two like atoms of a non-metal or metalloid to those atoms.", "Electrons between the atoms, as in an electride, count as an atom's unless the density has a maximum there."], "structure": {"cell": {"a": 3.01, "c": 14.145}, "sites": [["Ti", "2g", 0, 0, 0.1041], ["Ti", "2g", 0, 0, 0.314], ["Ni", "1c", 0.5, 0.5, 0], ["Ni", "2h", 0.5, 0.5, 0.2132], ["Ni", "2h", 0.5, 0.5, 0.409], ["Cu", "1b", 0, 0, 0.5]], "relaxed_in": "r²SCAN", "starting_structure": "a calculated one from the Alexandria database"}, "values": {"mean_charges_e": {"Ti": 1.36, "Ni": -1.06, "Cu": -0.15}, "charges_of_unlike_sites_e": {"Ti1": 1.33, "Ti2": 1.39, "Ni1": -1.34, "Ni2": -1.29, "Ni3": -0.69}, "mean_basin_volumes_Å3": {"Ti": 9.9, "Ni": 15.4, "Cu": 11.9}}, "ground_state": {"method": "r²SCAN", "program": "our DFT code", "energy_above_hull_meV_per_atom": 79, "magnetic_order": "none"}, "run_times": {"this_property": ["Our DFT code, r²SCAN single point with Bader charges (10 atoms, 676 k-points): 39 s on 4 vCPUs (AMD EPYC)."]}}